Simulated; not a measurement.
{"material": "amorphous TiO₂ on monolayer WSe₂", "family": "amorphous insulators on monolayer channels", "design": {"channel": "WSe2", "host": "Ti", "guest": null, "share": 0.5, "nitrogen": 0}, "what": "one periodic stack of amorphous TiO₂ and monolayer WSe₂, with two interfaces", "formula": "Ti41W12H8O86Se24", "method": "A stack is periodic, with one perfect trigonal prismatic sheet of 12 formula units between the two faces of a film of the insulator. The film was melted and quenched alone by the learned potential PET-MAD, with every mass set to 25 u, and four hydrogens on each face, which extra anions balance (two H₂O in an oxide). Restraints kept it within 21 Å, the anions apart, and each hydrogen on an anion near its face. That potential, with D3's dispersion, laid the sheet on the film and set the stack's height. Then r²SCAN+rVV10 relaxed its atoms for up to about eight steps at Γ, and r²SCAN at one other k-point lined up the sheet and the film's middle by the potentials at their atoms. The insulator's edges are medians over 6 cells of the glass alone, which PET-MAD quenched and r²SCAN relaxed. They are from PBE0 with 1/ε∞ of exact exchange, in one snapshot of PET-MAD's zero-point and 300 K vibrations. The sheet is cut from the 2H crystal, as r²SCAN+rVV10 relaxes that. Its edges are the free sheet's in HSE06, each moved as spin–orbit coupling moves r²SCAN's. The code is our DFT code, but for the crystal, the spin–orbit shifts and the glass's ε∞, which are VASP's.", "check_against_measurements": {"summary": "This method failed its check, against 20 barriers for holes by photoemission on MoS₂ and WS₂ of one or more layers. A change of insulator was 1.31 eV off (root mean square), where 0.5 was allowed and predicting no change gives 1.28. The values were 1.0 eV off, and the worst, one each of TiO₂ and ZnO, 2.5 eV. Three changes of channel on silica were 0.95 eV off, against 0.57. Six conduction edges by internal photoemission were from 0.4 eV too low to 1.4 eV too high. These figures are from before hydrogen was tethered to the anions in the melt. The channel's gap, which the barrier for electrons subtracts, is unchecked, as are the density, the permittivity and the bonds.", "properties": {}}, "caveats": ["The barriers rest on the dipoles of the film's faces, which the potential and the assumed amount of hydrogen set, and the standard errors leave that out. The potential feels no long-range field, and nothing keeps a film unpolarised. So a stack's barriers are for the film's middle, between faces whose own can differ by 2 eV. An insulator that is grown on a sheet may meet it quite differently, and its screening of the sheet's gap isn't included.", "A stack has a gap if r²SCAN gives it over 0.3 eV at its one k-point. The others are averaged in, and the mean is unsound if they are the majority.", "By our own rule, a cell is partly crystallised if its cations' strongest Bragg peak is over half a perfect crystal's. Glassy ones have 0.15 to 0.4 of it, and some lie between.", "The hybrid's gaps of these glasses can miss those of real films by about 2 eV either way. Silica's is 9.9 eV against a measured 8.9 (Afanas'ev and Stesmans, 2000).", "The quick quench leaves defects in some films, such as molecules of water, or silicon with under four anions."], "this_stack": {"electron_barrier_ev": -0.85, "hole_barrier_ev": 3.747, "r2scan_gap_at_one_k_point_ev": 0.573}, "mean_of_all_stacks": {"electron_barrier_ev": -0.404, "hole_barrier_ev": 3.302, "percent_with_a_gap": 100.0}, "partly_crystallised": false, "strongest_bragg_peak_of_the_cations": 0.219, "closest_pair_across_without_hydrogen": {"atoms": "Se–O", "angstrom": 3.01}, "hydrogens_on_no_anion": 0, "oxygens_with_two_or_more_hydrogens": 0, "quench_ps": 14.4, "structure_from_learned_potential": {"lattice_angstrom": [[11.424, 0.0, 0.0], [-5.712, 9.894, 0.0], [0.0, 0.0, 23.154]], "sites_fractional": [["W", 0.1578, 0.6433, 0.0732], ["Se", 0.8262, 0.3119, 0.0008], ["Se", 0.8265, 0.3117, 0.1449], ["W", 0.3259, 0.9771, 0.0734], ["Se", 0.9925, 0.645, 0.001], ["Se", 0.9923, 0.6445, 0.1453], ["W", 0.1588, 0.145, 0.0727], ["Se", 0.8265, 0.8121, 0.0014], ["Se", 0.8258, 0.8124, 0.1448], ["W", 0.3262, 0.4786, 0.0731], ["Se", 0.9934, 0.1453, 0.0003], ["Se", 0.9931, 0.1455, 0.1448], ["W", 0.4936, 0.8111, 0.0735], ["Se", 0.1598, 0.4782, 0.0009], ["Se", 0.159, 0.4777, 0.1451], ["W", 0.4928, 0.3114, 0.0733], ["Se", 0.1592, 0.9769, 0.0019], ["Se", 0.1594, 0.9784, 0.1449], ["W", 0.6595, 0.6453, 0.073], ["Se", 0.3269, 0.312, 0.0015], ["Se", 0.3253, 0.3112, 0.1445], ["W", 0.8274, 0.9796, 0.0725], ["Se", 0.4932, 0.6451, 0.0011], ["Se", 0.4929, 0.645, 0.1451], ["W", 0.6602, 0.1455, 0.0728], ["Se", 0.3266, 0.8094, 0.0028], ["Se", 0.3247, 0.8101, 0.1445], ["W", 0.8265, 0.4782, 0.0731], ["Se", 0.4919, 0.1439, 0.0014], ["Se", 0.4927, 0.1443, 0.1449], ["W", 0.9921, 0.8108, 0.0733], ["Se", 0.6592, 0.4777, 0.0016], ["Se", 0.6596, 0.4787, 0.1448], ["W", 0.9927, 0.3115, 0.0727], ["Se", 0.6592, 0.978, 0.001], ["Se", 0.6615, 0.9795, 0.144], ["Ti", 0.0842, 0.0142, 0.6677], ["O", 0.7921, 0.3826, 0.3922], ["O", 0.2526, 0.675, 0.5623], ["O", 0.6467, 0.5264, 0.3397], ["O", 0.6242, 0.8565, 0.8639], ["Ti", 0.6295, 0.862, 0.5629], ["O", 0.6729, 0.0461, 0.5514], ["O", 0.6799, 0.6274, 0.4401], ["Ti", 0.8968, 0.9387, 0.5317], ["O", 0.312, 0.2159, 0.487], ["Ti", 0.3193, 0.173, 0.7529], ["Ti", 0.7349, 0.519, 0.4016], ["Ti", 0.9832, 0.4769, 0.4261], ["O", 0.445, 0.2582, 0.5953], ["Ti", 0.0523, 0.7996, 0.4543], ["Ti", 0.1031, 0.0145, 0.8302], ["O", 0.5213, 0.8079, 0.7277], ["O", 0.3248, 0.922, 0.3041], ["Ti", 0.5716, 0.986, 0.725], ["O", 0.5668, 0.6795, 0.5525], ["O", 0.952, 0.2266, 0.8023], ["Ti", 0.3239, 0.3034, 0.6358], ["O", 0.4525, 0.3301, 0.2741], ["Ti", 0.6567, 0.6069, 0.5182], ["O", 0.1133, 0.4138, 0.6046], ["O", 0.3611, 0.3397, 0.7117], ["O", 0.3149, 0.1537, 0.3652], ["O", 0.1797, 0.7403, 0.7643], ["O", 0.9494, 0.5488, 0.5761], ["O", 0.399, 0.9897, 0.5789], ["O", 0.894, 0.1455, 0.4327], ["Ti", 0.5424, 0.6333, 0.3714], ["Ti", 0.4574, 0.6441, 0.6617], ["O", 0.4947, 0.8151, 0.6207], ["Ti", 0.9114, 0.0775, 0.7596], ["O", 0.13, 0.472, 0.7796], ["O", 0.0274, 0.8434, 0.8587], ["O", 0.6616, 0.08, 0.4463], ["O", 0.9007, 0.9423, 0.6974], ["Ti", 0.9833, 0.7444, 0.584], ["Ti", 0.5922, 0.8732, 0.4283], ["O", 0.7384, 0.8984, 0.489], ["O", 0.0337, 0.0571, 0.3567], ["Ti", 0.301, 0.6527, 0.4873], ["O", 0.1106, 0.7951, 0.523], ["O", 0.4951, 0.2063, 0.7263], ["O", 0.1577, 0.6337, 0.4469], ["O", 0.2119, 0.6531, 0.2974], ["O", 0.0341, 0.9323, 0.5953], ["O", 0.0992, 0.8895, 0.7101], ["O", 0.4613, 0.6794, 0.4335], ["O", 0.2534, 0.4771, 0.493], ["O", 0.3797, 0.9347, 0.6854], ["Ti", 0.0345, 0.7124, 0.7142], ["O", 0.135, 0.1951, 0.6297], ["O", 0.7881, 0.905, 0.5955], ["O", 0.9539, 0.2263, 0.6933], ["O", 0.3781, 0.4807, 0.6237], ["O", 0.7484, 0.6502, 0.8823], ["O", 0.7107, 0.7545, 0.775], ["O", 0.9031, 0.358, 0.4854], ["Ti", 0.8288, 0.17, 0.5028], ["O", 0.9163, 0.9642, 0.8195], ["O", 0.4492, 0.0904, 0.4549], ["Ti", 0.6342, 0.2212, 0.4157], ["O", 0.1248, 0.1161, 0.7556], ["O", 0.629, 0.4743, 0.7507], ["O", 0.305, 0.8922, 0.8899], ["O", 0.8905, 0.692, 0.7628], ["Ti", 0.6705, 0.3521, 0.7207], ["O", 0.4024, 0.5696, 0.7404], ["O", 0.9147, 0.1812, 0.3026], ["Ti", 0.993, 0.2424, 0.6135], ["O", 0.5021, 0.8732, 0.2505], ["O", 0.2647, 0.0165, 0.7999], ["Ti", 0.518, 0.0326, 0.5141], ["O", 0.5744, 0.3511, 0.4289], ["Ti", 0.9616, 0.3493, 0.7503], ["O", 0.4092, 0.4316, 0.388], ["Ti", 0.2614, 0.6255, 0.7544], ["O", 0.3835, 0.2968, 0.8139], ["O", 0.6285, 0.2357, 0.5251], ["O", 0.6668, 0.8227, 0.3743], ["O", 0.6146, 0.1209, 0.6658], ["O", 0.85, 0.7389, 0.534], ["O", 0.47, 0.8494, 0.5006], ["O", 0.8527, 0.2681, 0.5853], ["O", 0.2818, 0.109, 0.6702], ["O", 0.8008, 0.3464, 0.762], ["O", 0.4484, 0.6545, 0.3165], ["O", 0.1588, 0.2493, 0.4205], ["Ti", 0.7885, 0.7513, 0.7032], ["O", 0.7382, 0.0299, 0.7521], ["Ti", 0.3153, 0.3753, 0.4596], ["Ti", 0.8533, 0.7669, 0.828], ["O", 0.6912, 0.4693, 0.5367], ["O", 0.011, 0.5239, 0.692], ["Ti", 0.4697, 0.4585, 0.777], ["O", 0.1718, 0.1356, 0.888], ["O", 0.4542, 0.8891, 0.382], ["O", 0.3624, 0.7277, 0.8175], ["O", 0.9547, 0.1311, 0.5416], ["O", 0.9267, 0.6288, 0.4206], ["O", 0.135, 0.7513, 0.6347], ["O", 0.4962, 0.9954, 0.7934], ["Ti", 0.4638, 0.3158, 0.3513], ["O", 0.0157, 0.9444, 0.4659], ["Ti", 0.3225, 0.8841, 0.8133], ["Ti", 0.0009, 0.2128, 0.3728], ["Ti", 0.5391, 0.7396, 0.8052], ["O", 0.5046, 0.5779, 0.8379], ["O", 0.1896, 0.9174, 0.4071], ["Ti", 0.7792, 0.3837, 0.574], ["Ti", 0.0953, 0.5596, 0.6211], ["O", 0.6297, 0.6735, 0.6668], ["O", 0.2782, 0.6505, 0.671], ["Ti", 0.3299, 0.8186, 0.6198], ["Ti", 0.4889, 0.2933, 0.5152], ["Ti", 0.4534, 0.1056, 0.649], ["O", 0.0425, 0.398, 0.3783], ["Ti", 0.1457, 0.0775, 0.4103], ["O", 0.8861, 0.6914, 0.6555], ["O", 0.4759, 0.4485, 0.5071], ["Ti", 0.3663, 0.0024, 0.3698], ["O", 0.718, 0.3885, 0.6448], ["Ti", 0.3866, 0.7845, 0.3102], ["O", 0.5426, 0.1756, 0.3494], ["H", 0.182, 0.5605, 0.3079], ["H", 0.8918, 0.0975, 0.2835], ["H", 0.522, 0.4099, 0.2553], ["H", 0.5021, 0.9557, 0.2418], ["H", 0.2304, 0.8985, 0.906], ["H", 0.6507, 0.6099, 0.875], ["H", 0.2504, 0.2193, 0.8754], ["H", 0.6616, 0.952, 0.8578]]}, "structure_after_r2scan": {"lattice_angstrom": [[11.424, 0.0, 0.0], [-5.712, 9.894, 0.0], [0.0, 0.0, 23.154]], "sites_fractional": [["W", 0.1848, 0.6405, 0.0762], ["Se", 0.8524, 0.3081, 0.0043], ["Se", 0.8522, 0.3078, 0.1487], ["W", 0.3522, 0.9738, 0.0764], ["Se", 0.0185, 0.6411, 0.004], ["Se", 0.0191, 0.6408, 0.1489], ["W", 0.1847, 0.1408, 0.0761], ["Se", 0.8529, 0.8082, 0.0045], ["Se", 0.8524, 0.8079, 0.1487], ["W", 0.3528, 0.4751, 0.0761], ["Se", 0.0186, 0.1416, 0.0041], ["Se", 0.0193, 0.1414, 0.1489], ["W", 0.5197, 0.8074, 0.0766], ["Se", 0.1853, 0.474, 0.004], ["Se", 0.1859, 0.4746, 0.1484], ["W", 0.5184, 0.3069, 0.0765], ["Se", 0.1852, 0.9739, 0.0048], ["Se", 0.1857, 0.9745, 0.1487], ["W", 0.6854, 0.6413, 0.0764], ["Se", 0.3524, 0.3077, 0.0042], ["Se", 0.3509, 0.3075, 0.1479], ["W", 0.8537, 0.9753, 0.0763], ["Se", 0.5196, 0.6416, 0.0039], ["Se", 0.519, 0.6411, 0.1489], ["W", 0.6858, 0.1416, 0.0763], ["Se", 0.3535, 0.8069, 0.0047], ["Se", 0.351, 0.8062, 0.1478], ["W", 0.8524, 0.4745, 0.0766], ["Se", 0.5184, 0.1405, 0.0041], ["Se", 0.5186, 0.1401, 0.1488], ["W", 0.0188, 0.8072, 0.0767], ["Se", 0.685, 0.4739, 0.0045], ["Se", 0.6851, 0.4744, 0.1486], ["W", 0.0187, 0.3075, 0.0765], ["Se", 0.6863, 0.9749, 0.0043], ["Se", 0.6878, 0.9753, 0.1478], ["Ti", 0.078, 0.0128, 0.6663], ["O", 0.7995, 0.406, 0.375], ["O", 0.2417, 0.673, 0.5612], ["O", 0.6478, 0.5482, 0.3355], ["O", 0.6128, 0.8544, 0.8639], ["Ti", 0.619, 0.8564, 0.5614], ["O", 0.6676, 0.0441, 0.5511], ["O", 0.6791, 0.634, 0.4384], ["Ti", 0.8914, 0.9383, 0.5322], ["O", 0.3014, 0.2155, 0.4828], ["Ti", 0.3103, 0.1707, 0.7518], ["Ti", 0.7418, 0.5397, 0.3945], ["Ti", 0.9722, 0.4757, 0.4195], ["O", 0.4281, 0.2595, 0.5926], ["Ti", 0.0514, 0.8101, 0.4533], ["Ti", 0.0961, 0.0117, 0.8295], ["O", 0.5094, 0.807, 0.727], ["O", 0.3278, 0.9385, 0.3044], ["Ti", 0.5589, 0.9851, 0.7262], ["O", 0.5611, 0.6772, 0.5479], ["O", 0.9444, 0.2231, 0.8012], ["Ti", 0.3133, 0.3053, 0.6351], ["O", 0.4705, 0.3347, 0.2742], ["Ti", 0.6499, 0.6019, 0.5152], ["O", 0.1073, 0.4135, 0.6053], ["O", 0.3535, 0.3399, 0.7109], ["O", 0.3198, 0.1631, 0.3653], ["O", 0.1695, 0.7402, 0.7636], ["O", 0.9422, 0.5483, 0.5752], ["O", 0.3873, 0.984, 0.5775], ["O", 0.8944, 0.1428, 0.4354], ["Ti", 0.5377, 0.6397, 0.3668], ["Ti", 0.4461, 0.6432, 0.663], ["O", 0.4836, 0.8093, 0.6186], ["Ti", 0.8988, 0.0713, 0.7594], ["O", 0.1166, 0.4701, 0.7801], ["O", 0.0179, 0.8375, 0.8554], ["O", 0.6556, 0.0857, 0.447], ["O", 0.8934, 0.9436, 0.6957], ["Ti", 0.9738, 0.7392, 0.5822], ["Ti", 0.5872, 0.8745, 0.4281], ["O", 0.7328, 0.902, 0.4879], ["O", 0.0342, 0.0609, 0.357], ["Ti", 0.2937, 0.6529, 0.4863], ["O", 0.1042, 0.7951, 0.5217], ["O", 0.4885, 0.2055, 0.7241], ["O", 0.1471, 0.624, 0.4459], ["O", 0.216, 0.6734, 0.292], ["O", 0.0252, 0.9318, 0.5935], ["O", 0.0912, 0.8884, 0.7086], ["O", 0.4575, 0.6841, 0.4318], ["O", 0.2535, 0.4799, 0.4924], ["O", 0.3716, 0.9359, 0.6835], ["Ti", 0.0224, 0.7091, 0.713], ["O", 0.1248, 0.1953, 0.6304], ["O", 0.777, 0.898, 0.5946], ["O", 0.9386, 0.2271, 0.6915], ["O", 0.3693, 0.4832, 0.623], ["O", 0.7372, 0.6494, 0.881], ["O", 0.7018, 0.7564, 0.7737], ["O", 0.8493, 0.3406, 0.4715], ["Ti", 0.8193, 0.166, 0.5023], ["O", 0.908, 0.9623, 0.8185], ["O", 0.4626, 0.1231, 0.46], ["Ti", 0.6619, 0.2469, 0.4121], ["O", 0.1175, 0.1137, 0.7544], ["O", 0.6195, 0.4772, 0.7522], ["O", 0.2739, 0.8717, 0.8899], ["O", 0.8794, 0.6914, 0.7603], ["Ti", 0.6607, 0.3547, 0.7234], ["O", 0.3889, 0.5675, 0.7401], ["O", 0.8689, 0.157, 0.3121], ["Ti", 0.9853, 0.242, 0.6136], ["O", 0.5252, 0.9017, 0.2577], ["O", 0.2571, 0.0159, 0.7985], ["Ti", 0.5155, 0.038, 0.5142], ["O", 0.5934, 0.3678, 0.4253], ["Ti", 0.9492, 0.3454, 0.7513], ["O", 0.4132, 0.437, 0.386], ["Ti", 0.2482, 0.6228, 0.7541], ["O", 0.3741, 0.2936, 0.8133], ["O", 0.6046, 0.2233, 0.5447], ["O", 0.6626, 0.8291, 0.3731], ["O", 0.6065, 0.1163, 0.6643], ["O", 0.8434, 0.7375, 0.532], ["O", 0.463, 0.8511, 0.5003], ["O", 0.8542, 0.2759, 0.5768], ["O", 0.2752, 0.1105, 0.6687], ["O", 0.7893, 0.3437, 0.764], ["O", 0.4417, 0.6631, 0.3151], ["O", 0.1575, 0.2583, 0.4165], ["Ti", 0.7789, 0.7523, 0.7022], ["O", 0.7272, 0.0273, 0.752], ["Ti", 0.3145, 0.3804, 0.456], ["Ti", 0.8432, 0.7655, 0.8275], ["O", 0.6869, 0.4644, 0.5345], ["O", 0.0018, 0.5262, 0.6915], ["Ti", 0.4569, 0.4554, 0.7776], ["O", 0.1612, 0.1275, 0.8883], ["O", 0.4482, 0.896, 0.3832], ["O", 0.3513, 0.7252, 0.8161], ["O", 0.9462, 0.1272, 0.5434], ["O", 0.9292, 0.6422, 0.4174], ["O", 0.1256, 0.7503, 0.6335], ["O", 0.4823, 0.9913, 0.7943], ["Ti", 0.4732, 0.3221, 0.3505], ["O", 0.0149, 0.9523, 0.4657], ["Ti", 0.307, 0.877, 0.8145], ["Ti", 0.9879, 0.2024, 0.3715], ["Ti", 0.5298, 0.7399, 0.8054], ["O", 0.4919, 0.5771, 0.8369], ["O", 0.1973, 0.9301, 0.4101], ["Ti", 0.7648, 0.3808, 0.5764], ["Ti", 0.0876, 0.5591, 0.6202], ["O", 0.6195, 0.6734, 0.6659], ["O", 0.2676, 0.6501, 0.6708], ["Ti", 0.3203, 0.8179, 0.6186], ["Ti", 0.4795, 0.2843, 0.5138], ["Ti", 0.4489, 0.1061, 0.646], ["O", 0.0315, 0.391, 0.3777], ["Ti", 0.1512, 0.0892, 0.4111], ["O", 0.8778, 0.6923, 0.6535], ["O", 0.4729, 0.4443, 0.5035], ["Ti", 0.3715, 0.0147, 0.3703], ["O", 0.7115, 0.3912, 0.6478], ["Ti", 0.3902, 0.8033, 0.3082], ["O", 0.551, 0.1834, 0.351], ["H", 0.1935, 0.5821, 0.2829], ["H", 0.8279, 0.0797, 0.2869], ["H", 0.5389, 0.4054, 0.2503], ["H", 0.5387, 0.9885, 0.2453], ["H", 0.1829, 0.8464, 0.9022], ["H", 0.6387, 0.6093, 0.8777], ["H", 0.2453, 0.2119, 0.8819], ["H", 0.6351, 0.9471, 0.8688]]}, "definitions": "The barrier for holes is the channel's valence edge less the insulator's, and that for electrons is the insulator's conduction edge less the channel's. By our own rule, the glass's valence edge passes over one filled level for every 20 anions, which in oxides usually puts it 0.2 to 0.7 eV under the highest, and with nitrogen can put it further. Its conduction edge passes over up to as many empty levels that are spread over fewer than ten atoms.", "run_times": ["r²SCAN and HSE06 on the channel in our DFT code, 2 runs (3 to 12 atoms): 24 to 45 s each on 16 vCPUs (AMD EPYC, Intel Xeon).", "melt, quench and vibrations of the glass with PET-MAD, 6 runs (105 atoms): 1,273 to 3,228 s each on 4 vCPUs (AMD EPYC, Intel Xeon).", "r²SCAN relaxation of the glass in our DFT code, 6 runs (105 atoms): 143 to 1,404 s each on 16 vCPUs (AMD EPYC, Intel Xeon).", "levels of the glass in our DFT code, once with HSE06 and twice with dielectric-dependent PBE0, 6 runs (105 atoms): 282 to 732 s each on 16 vCPUs (AMD EPYC).", "melt and quench of the film with PET-MAD, 16 runs (135 atoms): 877 to 2,241 s each on 4 vCPUs (AMD EPYC, Intel Xeon).", "relaxation of the sheet on the film with PET-MAD and D3, 16 runs (171 atoms): 391 to 597 s each on 4 vCPUs (AMD EPYC, Intel Xeon).", "r²SCAN+rVV10 relaxation of the stack in our DFT code, 16 runs (171 atoms): 78 to 307 s each on 16 vCPUs (AMD EPYC, Intel Xeon)."]}